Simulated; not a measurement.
{"formula": "Zr2GaP", "space_group": "P2_1/m", "property": "orbital make-up of the electronic states", "method": {"name": "r²SCAN, with Löwdin's projections of the states", "program": "our DFT code", "known_error": "In our tests on 61 crystals, our DFT code and VASP agreed within 0.05 eV on a centre and 1 point on a share nine times in ten, but another choice of orbitals often changes a share by 10 to 60% of itself, and typically moves a centre by 0.1 eV, or by 0.3 for an early metal's d and 0.7 for a metal's p."}, "notes": ["Our DFT code projects the states on free atoms' orbitals, made orthogonal by Löwdin's method, and our own script averages over energy, so counts and shares are approximate.", "A shell's centre is the mean energy of the middle 80% of its filled states, over all its element's atoms, and its marks are the means around their 10% and 90% points. Its count includes its share of the bonds, so a formally empty shell has one too.", "Energies are from the Fermi level, and states are counted down to −17 eV. A shell may have gaps between its marks, so its centre is a mean and needn't be a level. Weight in a distant band can pull a mark far out, and the centre too.", "Densities of states are of both spins, and are converged to about 5%, except beside narrow peaks and in dips. Those at the Fermi level are averaged over about 0.1 eV, so beside a steep edge they take in its tail.", "The rest of the states lies in shells that aren't named, such as most elements' outer s, or in no orbital, as between the atoms. Most metals' empty p shells aren't projected on, so their neighbours' counts and shares take in part of that weight."], "structure": {"cell": {"a": 5.357, "b": 3.735, "c": 7.568, "beta": 110.22}, "sites": [["Zr", "2e", 0.1993, 0.25, 0.4196], ["Zr", "2e", 0.7298, 0.25, 0.9365], ["Ga", "2e", 0.6167, 0.25, 0.2924], ["P", "2e", 0.1266, 0.25, 0.793]], "relaxed_in": "r²SCAN", "starting_structure": "a calculated one from the Alexandria database"}, "values": {"filled_shells": {"Zr 4d": {"electrons_per_atom": 3.2, "centre_eV": -2.52, "lower_mark_eV": -6.9, "upper_mark_eV": -0.6}, "Ga 4s": {"electrons_per_atom": 1.1, "centre_eV": -7.1, "lower_mark_eV": -10.4, "upper_mark_eV": -3.6}, "Ga 4p": {"electrons_per_atom": 2.2, "centre_eV": -3.43, "lower_mark_eV": null, "upper_mark_eV": -1.4}, "P 3p": {"electrons_per_atom": 3.5, "centre_eV": -4.78, "lower_mark_eV": -7.5, "upper_mark_eV": -3.0}}, "states_at_the_fermi_level_per_eV_per_atom": 0.29, "mean_states_per_eV_per_atom_in_ranges_from_the_fermi_level": {"−1.5 to 0 eV": 0.41, "−0.3 to 0 eV": 0.31, "0 to 0.3 eV": 0.35, "0 to 1.5 eV": 0.54}, "shares_at_the_fermi_level_percent": {"Zr 4d": 77, "Ga 4p": 9, "P 3p": 5, "Ga 4s": 1, "the rest": 7}, "states_at_the_fermi_level_per_eV_per_atom_of_its_element": {"Zr 4d": 0.45, "Ga 4s": 0.013, "Ga 4p": 0.11, "P 3p": 0.063}}, "ground_state": {"method": "r²SCAN", "program": "our DFT code", "energy_above_hull_meV_per_atom": 97, "magnetic_order": "none"}, "notes_on_the_results": {"notes": ["Part of Ga 4p lies far down, among the s bands, which pull its lower mark down to −9.0 eV, so that isn't given as a value.", "Within 1.5 eV of the Fermi level the density of states, per eV and atom and averaged over about 0.1 eV, is highest (0.71) at the upper end of that range. Within 1.5 eV of the Fermi level it is lowest (0.29) at −0.05 eV.", "The remaining notes are on the crystal's structure and ground state.", "The crystal lies 97 meV per atom above another structure of this formula, one built by analogy with a form of La₂GaP, in space group Cmcm."]}, "run_times": {"this_property": ["Our DFT code, r²SCAN single point with density of states (8 atoms, 350 k-points, 2,340-point k-mesh for the density of states): 48 s on 16 vCPUs (Intel Xeon)."]}}